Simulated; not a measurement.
{"formula": "CaBiCuSe3", "space_group": "P2_1/m", "property": "orbital make-up of the electronic states", "method": {"name": "r²SCAN+rVV10, with Löwdin's projections of the states", "program": "our DFT code", "known_error": "In our tests on 61 crystals, our DFT code and VASP agreed within 0.05 eV on a centre and 1 point on a share nine times in ten, but another choice of orbitals often changes a share by 10 to 60% of itself, and typically moves a centre by 0.1 eV, or by 0.3 for an early metal's d and 0.7 for a metal's p."}, "notes": ["Our DFT code projects the states on free atoms' orbitals, made orthogonal by Löwdin's method, and our own script averages over energy, so counts and shares are approximate.", "A shell's centre is the mean energy of the middle 80% of its filled states, over all its element's atoms, and its marks are the means around their 10% and 90% points. Its count includes its share of the bonds, so a formally empty shell has one too.", "Energies are from the valence-band top, and states are counted down to −12 eV, or −17 for Bi 6s, Bi 6p and Se 4p. A shell may have gaps between its marks, so its centre is a mean and needn't be a level. Weight in a distant band can pull a mark far out, and the centre too.", "The shares of the highest filled and the lowest empty state are means over any states that are degenerate with them. Those within 0.3 eV can differ, since a flatter band nearby can outweigh that state.", "The rest of the states lies in shells that aren't named, such as most elements' outer s, or in no orbital, as between the atoms. Most metals' empty p shells aren't projected on, so their neighbours' counts and shares take in part of that weight.", "The empty d shell of Ca is projected on for the shares, and not for the counts.", "The d shell of Ca is wide enough to take in part of the neighbours' states, so its weight in the filled states can be too high.", "These states are calculated without spin–orbit coupling, which would split Bi 6p and Se 4p, and could mix or swap the make-up of the band edges.", "The remaining notes are on the crystal's structure and ground state.", "The ground state's two gaps alone don't show whether spin–orbit coupling has inverted the bands.", "r²SCAN+rVV10 puts Cu's and Ag's filled d levels too high, so such a compound's gap is typically 0.6 to 1.1 eV too narrow, and can close.", "With spin–orbit coupling a gap in r²SCAN+rVV10 is usually too narrow, unless the bands are inverted, so it needn't be nearer the real one than the gap without."], "values": {"filled_shells": {"Bi 6s": {"electrons_per_atom": 2.0, "centre_eV": -10.91, "lower_mark_eV": -14.4, "upper_mark_eV": -3.7}, "Bi 6p": {"electrons_per_atom": 2.2, "centre_eV": null, "lower_mark_eV": null, "upper_mark_eV": -2.7}, "Cu 3d": {"electrons_per_atom": 9.8, "centre_eV": -2.06, "lower_mark_eV": -3.6, "upper_mark_eV": -0.9}, "Se 4p": {"electrons_per_atom": 4.9, "centre_eV": -3.15, "lower_mark_eV": -5.2, "upper_mark_eV": -1.1}}, "shares_within_0.3_eV_of_the_valence_band_top_percent": {"Se 4p": 49, "Cu 3d": 44, "Ca 3d": 4, "the rest": 2}, "shares_within_0.3_eV_of_the_conduction_band_bottom_percent": {"Bi 6p": 55, "Se 4p": 14, "Ca 3d": 7, "Cu 3d": 1, "the rest": 23}, "shares_of_the_highest_filled_state_percent": {"Se 4p": 53, "Cu 3d": 43, "Ca 3d": 3, "the rest": 1}, "shares_of_the_lowest_empty_state_percent": {"Bi 6p": 57, "Se 4p": 10, "Ca 3d": 3, "Cu 3d": 1, "the rest": 29}}, "structure": {"cell": {"a": 8.472, "b": 4.018, "c": 8.852, "beta": 101.45}, "sites": [["Ca", "2e", 0.1722, 0.25, 0.2413], ["Bi", "2e", 0.6664, 0.25, 0.1666], ["Cu", "2e", 0.0737, 0.25, 0.5738], ["Se", "2e", 0.0946, 0.25, 0.8675], ["Se", "2e", 0.585, 0.25, 0.8296], ["Se", "2e", 0.7773, 0.25, 0.4981]], "relaxed_in": "r²SCAN+rVV10", "starting_structure": "a calculated one from the Alexandria database"}, "ground_state": {"method": "r²SCAN+rVV10", "program": "our DFT code", "energy_above_hull_meV_per_atom": 60, "magnetic_order": "none"}, "notes_on_the_results": {"notes": ["Part of Bi 6p lies far down, among the s bands, which pull its lower mark down to −12.3 eV, and can pull its centre too, which comes out at −5.09 eV, so neither is given as a value."]}, "run_times": {"this_property": ["Our DFT code, r²SCAN+rVV10 single point with density of states, 2 runs (12 atoms, 54 k-points, 686-point k-mesh for the density of states): 33 to 40 s each on 16 vCPUs (AMD EPYC).", "Of these, the runs added for the analysis of the shells (methods run: r²SCAN+rVV10) used 8.8 vCPU-minutes.", "Of these, the runs added for the analysis of the band edges (methods run: r²SCAN+rVV10) used 11 vCPU-minutes.", "A calculation may also rest on runs that weren't added for it."]}}